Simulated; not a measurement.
{"formula": "SnP4", "space_group": "P2_1/c", "property": "relaxed structure and formation energy", "method": {"name": "r²SCAN", "program": "dft", "known_error": "On compounds other than oxides and halides in our tests, it missed measured formation enthalpies by 0.06 eV per atom and volumes by 1.6% on average. Its competing phases and elements may have used any of our builds. Put on one zero, their energies agreed within 0.13 meV per atom in nine of ten, but about one magnetic run in fifty ended in another state."}, "notes": ["A learned potential took the relaxation's first steps, and DFT finished it. No distortion of lower symmetry was looked for, except any that an order of spins or orbitals brings, so the crystal may be unstable against one.", "The values with spin–orbit coupling rest on a further run, with no atom moved. All the others leave it out.", "The hull is built from a list of measured and predicted phases of these elements, in the same method. Most of those were relaxed by a learned potential and then loosely by DFT, which in a few left the potential's cell as it was.", "The states at the Fermi level are averaged over about 0.1 eV.", "A label such as P1 counts that element's sites, in the structure's order.", "The formation energy is relative to grey Sn and black P (measured enthalpies usually start from red P or else from white P, which lies higher).", "Our list of phases has no other structure of this formula, so none was compared.", "r²SCAN puts grey tin, the reference for Sn, about 0.1 eV per atom too far below white tin, the metal (against the real difference in Mehl et al., arXiv:2010.07168). So a metal's formation energy can be about 0.1 eV too high for each Sn atom, as our fit to measured intermetallics also finds, with a wide scatter. That changes its energy above the hull only where elemental Sn is a competing phase."], "values": {"formation_energy_eV_per_atom": 0.082, "energy_above_hull_meV_per_atom": 105, "cohesive_energy_eV_per_atom": 3.28, "band_gap_eV": 0.0, "states_at_fermi_level_per_eV_per_atom": 0.18, "unenhanced_sommerfeld_coefficient_mJ_per_K2_per_mol_of_atoms": 0.41, "density_g_per_cm3": 3.6, "volume_Å3_per_atom": 22.36, "magnetic_order": "none", "formation_energy_with_spin_orbit_eV_per_atom": 0.086, "band_gap_with_spin_orbit_eV": 0.0, "states_at_fermi_level_with_spin_orbit_per_eV_per_atom": 0.18, "dimensions_of_bonding": 3, "is_polar": false, "nearest_neighbours_Å": {"P–P": 2.19, "Sn–P": 2.84}, "neighbours": {"Sn": "6 P (2 at 2.84, 2 at 2.88 and 2 at 3.06 Å) [SnP₆ octahedron, angles 75 to 105°]", "P1": "2 P at 2.19 and 2.21 Å (105° apart) and 2 Sn at 2.84 and 2.88 Å", "P2": "3 P (1 at 2.19, 1 at 2.21 and 1 at 2.29 Å) and 1 Sn at 3.06 Å"}, "lowest_mixture_of_other_formulas": [{"formula": "SnP2", "space_group": "Pa-3", "share_of_atoms": 0.6, "formation_energy_eV_per_atom": -0.038, "structure_is_by_analogy": true}, {"formula": "P", "share_of_atoms": 0.4}], "energy_above_that_mixture_meV_per_atom": 105}, "structure": {"cell": {"a": 5.835, "b": 4.794, "c": 8.042, "beta": 96.37}, "sites": [["Sn", "2a", 0, 0, 0], ["P", "4e", 0.2812, 0.2132, 0.7564], ["P", "4e", 0.4082, 0.6121, 0.0995]], "relaxed_in": "r²SCAN", "before_relaxation": {"source": "a calculated one from the Alexandria database", "space_group": "P2_1/c", "cell": {"a": 5.868, "b": 4.833, "c": 8.058, "beta": 96.13}, "sites": [["Sn", "2a", 0, 0, 0], ["P", "4e", 0.2824, 0.2175, 0.7562], ["P", "4e", 0.4069, 0.6108, 0.0997]]}}, "notes_on_the_results": {"notes": ["Through its 6 P, Sn shares corners with 4 Sn (Sn–P–Sn 110°).", "No moments survive from a start with parallel spins.", "It has no gap, as the valence and conduction bands overlap, by at least 0.36 eV.", "With spin–orbit coupling it has no gap, as the valence and conduction bands overlap by at least 0.35 eV. Without it there is none, as they overlap by at least 0.36 eV. The two overlaps come from different k-points, so a change in them needn't all be the coupling's."]}, "run_times": {"relaxation_and_ground_state": ["The learned potential PET-MAD, first guess at the structure, which DFT may not use (10 atoms): 9 s on 4 vCPUs (AMD EPYC).", "r²SCAN single point, 2 runs (10 atoms): 9 s (150 k-points, light settings) and 13 s (48 k-points, spin-polarised) on 4 vCPUs (AMD EPYC).", "r²SCAN single point, 2 runs (10 atoms): 7 s (150 k-points, spin-polarised, light settings) and 9 s (420 k-points) on 16 vCPUs (AMD EPYC).", "r²SCAN relaxation (10 atoms, 168 k-points, 8 steps): 12 s on 16 vCPUs (AMD EPYC).", "r²SCAN single point with band energies, 3 runs (10 atoms, 192 k-points): from 7 s (bands at 41 k-points) to 9 s (bands at 304 k-points) on 16 vCPUs (AMD EPYC), summing to 24 s.", "r²SCAN single point with density of states (10 atoms, 80 k-points, 640-point k-mesh for the density of states): 8 s on 16 vCPUs (AMD EPYC).", "r²SCAN+SOC single point with density of states (10 atoms, 80 k-points, 640-point k-mesh for the density of states): 19 s on 16 vCPUs (AMD EPYC).", "r²SCAN+SOC single point with band energies (10 atoms, 80 k-points, bands at 14 k-points): 8 s on 16 vCPUs (AMD EPYC).", "Together these used 25 vCPU-minutes."]}}